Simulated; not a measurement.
{"formula": "LaMo3(BO3)4", "space_group": "R32", "property": "lattice thermal conductivity", "of": {"temperature_K": 600}, "method": {"name": "the phonons' Boltzmann equation with three-phonon, four-phonon and isotope scattering but none by spins, and wave-like tunnelling between branches, on forces from r²SCAN+U", "program": "The DFT code, phono3py 4.13 and FourPhonon 1.3, with our own scripts for the force constants", "known_error": "In our test of r²SCAN near 300 K on 7 crystals with such strongly damped phonons, it was typically a factor of 1.4 from the measured value, and mostly too low. None of those was a metal or a magnet, or held hydrogen."}, "notes": ["The crystal is taken as perfectly ordered, and any mixing of its elements on one kind of site, as in a solid solution, would usually lower the conductivity, and greatly if their masses differ widely.", "The conductivity is a mean over directions, for the perfect lattice as it is at 0 K, whether or not that survives to this temperature.", "The force constants were fitted to the forces in 36 randomly displaced supercells, with Born charges found by perturbation theory with PBEsol+U, on the crystal as relaxed in that, with a U of 4.38 eV on Mo.", "The strongest bonds set the cubic forces' share, which says little of a loosely held atom.", "The carriers' medians are weighted by the heat that each mode carries, and that of the free path needn't be the product of the other two. These medians follow whichever modes still carry the heat, so more scattering can raise them.", "Branches are counted from the lowest at each wavevector.", "The phonons' mesh has 375 wavevectors, and a listed mode's share of the heat is that of all its equivalent wavevectors together. The modes nearest Γ also stand for the longer waves that the mesh misses, so their shares, and those of the lowest frequencies, depend on the mesh. The four-phonon rates are sampled at random, so the lifetime and share of a mode that is scattered mostly that way can be far off.", "Tunnelling between branches is in the conductivity, and is left out of the shares of the heat and of the medians.", "An element's sites are numbered in the order in which the structure lists them.", "The heat capacity and the diffusivity too are the vibrations' alone.", "Wavevectors q are in the reciprocal axes of the conventional cell. After ≡ comes the shortest equivalent one.", "The remaining notes are on the crystal's structure and ground state.", "The gap in r²SCAN+U may be too narrow, but a U on Mo or W can also open a gap in a crystal that is really a metal.", "r²SCAN+U can choose the wrong magnetic order, or give one to a crystal that really has none."], "caution": "Some of these results are doubtful; see the notes after them.", "values": {"conductivity_W_per_m_K": 1.8, "conductivity_by_axis_W_per_m_K": {"a": 1.8, "b": 1.8, "c": 1.7}, "isotopically_pure_conductivity_W_per_m_K": 1.8, "conductivity_in_100_nm_grains_W_per_m_K": 1.6, "conductivity_by_axis_within_one_100_nm_grain_W_per_m_K": {"a": 1.7, "b": 1.7, "c": 1.5}, "frequency_below_which_heat_is_carried_in_100_nm_grains_cm-1": {"50%": 89, "90%": 232}, "percent_of_heat_by_the_lowest_three_branches_in_100_nm_grains": 47, "lattice_thermal_diffusivity_mm2_per_s": 0.56, "isochoric_heat_capacity_MJ_per_m3_K": 3.11, "heat_carriers": {"median_free_path_nm": 3.0, "median_speed_km_per_s": 2.6, "median_lifetime_ps": 1.2, "percent_of_heat_capacity_that_carries_half_the_heat": 1.3}, "frequency_below_which_heat_is_carried_cm-1": {"50%": 76, "90%": 215}, "percent_of_heat_by_frequency_cm-1": {"0 to 50": 37, "50 to 100": 24, "100 to 150": 16, "150 to 200": 10, "200 to 250": 5, "250 to 300": 1, "300 to 350": 1, "350 to 400": 0, "400 to 450": 1, "over 450": 4}, "percent_of_heat_by_branch": {"1": 14, "2": 34, "3": 5, "4": 7, "5": 6, "6": 5, "7 to 60": 29}, "modes_that_carry_the_most_heat": [{"branch": 2, "at": "q = (1/5, 0, 0)", "equivalent_wavevectors": 6, "frequency_cm-1": 31, "speed_km_per_s": 4.3, "lifetime_ps": 12, "percent_of_heat": 10.1}, {"branch": 2, "at": "q = (1/5, 0, 1/5)", "equivalent_wavevectors": 6, "frequency_cm-1": 33, "speed_km_per_s": 3.2, "lifetime_ps": 17, "percent_of_heat": 7.8}, {"branch": 2, "at": "q = (0, 1/5, 1/5)", "equivalent_wavevectors": 6, "frequency_cm-1": 50, "speed_km_per_s": 4.0, "lifetime_ps": 4.7, "percent_of_heat": 3.2}, {"branch": 2, "at": "q = (0, 0, 1/5)", "equivalent_wavevectors": 2, "frequency_cm-1": 27, "speed_km_per_s": 3.2, "lifetime_ps": 16, "percent_of_heat": 3.2}, {"branch": 1, "at": "q = (1/5, 0, 0)", "equivalent_wavevectors": 6, "frequency_cm-1": 21, "speed_km_per_s": 2.9, "lifetime_ps": 6.4, "percent_of_heat": 2.5}, {"branch": 1, "at": "q = (1/5, 0, 1/5)", "equivalent_wavevectors": 6, "frequency_cm-1": 24, "speed_km_per_s": 2.4, "lifetime_ps": 7.8, "percent_of_heat": 2.0}, {"branch": 1, "at": "q = (1/5, 1/5, 1/5)", "equivalent_wavevectors": 12, "frequency_cm-1": 42, "speed_km_per_s": 4.1, "lifetime_ps": 1.4, "percent_of_heat": 1.7}, {"branch": 1, "at": "q = (0, 1/5, 1/5)", "equivalent_wavevectors": 6, "frequency_cm-1": 35, "speed_km_per_s": 3.8, "lifetime_ps": 2.7, "percent_of_heat": 1.6}], "heat_capacity_weighted_anharmonic_linewidth_percent_of_frequency": 5.4, "that_linewidth_without_four_phonon_scattering_percent": 3.1, "cubic_forces_at_classical_thermal_displacements_percent_of_harmonic": 19, "four_phonon_percent_of_heat_carrying_phonons_scattering": 39, "tunnelling_percent_of_conductivity": 38}, "structure": {"cell": {"a": 9.876, "c": 8.031}, "sites": [["La", "3a", 0, 0, 0], ["Mo", "9d", 0.5529, 0, 0], ["B", "3b", 0, 0, 0.5], ["B", "9e", 0.4443, 0, 0.5], ["O", "9e", 0.5847, 0, 0.5], ["O", "9e", 0.8608, 0, 0.5], ["O", "18f", 0.0231, 0.2149, 0.1783]], "relaxed_in": "r²SCAN+U (U = 2.7 eV on Mo)", "starting_structure": "a calculated one from the Alexandria database"}, "ground_state": {"method": "r²SCAN+U", "program": "dft", "energy_above_hull_meV_per_atom": 27, "magnetic_order": "antiferromagnetic"}, "notes_on_the_results": {"notes": ["The forces are those of the antiferromagnetic state that was calculated, at 0 K. Its spins then have less symmetry than the crystal, so the fit averages the force constants over their domains, and misses the harmonic forces by 0.7%. Heat that the spins carry is left out, and so is their scattering of phonons. That scattering would lower the lattice's part, above all where the spins are disordered. In our test at 300 K, MnF₂, MnO and MnTe, and NiO and Fe₂O₃ with a U, came out at 0.7 to 1.4 times their measured conductivities, but Cr₂O₃ at 3.4 times.", "The conductivity would be 66% higher without four-phonon scattering, and unchanged in the relaxation-time approximation.", "Our own correction for the longest sound waves, which phono3py's mesh samples poorly, gives 9% of the conductivity.", "The grains' walls are taken to scatter every phonon. The conductivity in grains includes 0.66 W/(m K) of tunnelling, which was calculated again with the walls' scattering added to the modes' widths. The values by axis within one grain include tunnelling.", "Tunnelling isn't calculated again for the mean values without four-phonon scattering and with one isotope of each element, but is held at 0.66 W/(m K).", "By the fitted force constants, the lowest optical mode at Γ is 49 cm⁻¹, with 47% of its kinetic energy on La, 35% on O (19% on O3 and 12% on O1) and 16% on Mo; and the lowest mode of the waves that double the cell, at q = (0, 1/2, 1) ≡ (1/2, 1/2, 0), is 42 cm⁻¹, with 55% of its kinetic energy on O (38% on O1 and 11% on O3) and 34% on Mo. A mode can be low because its atoms are heavy, so these shares needn't show which atom is held most loosely.", "At 600 K its phonons are strongly damped. Heat then also shifts their frequencies, which is left out, and can change the value by a third or more.", "A separate calculation of its harmonic spectrum, by frozen waves, found no imaginary mode at its own wavevectors.", "The remaining notes are on the crystal's structure and ground state.", "A U works against bonds between atoms of Mo or W, and favours moments in their place. In this crystal, atoms of Mo or W have moments, and their polyhedra share edges or faces. Not all such neighbours really bond. But if these do, their moments, their couplings and the gap may be false, and a form with shorter bonds may be more stable. An oxide may also seem much more stable than it is: of 36 with such moments, the U lowered the energy above the hull in 28, and by over 100 meV per atom in 11."]}, "run_times": {"this_property": ["Drawing of randomly displaced supercells: 3 s on 4 vCPUs (AMD EPYC).", "r²SCAN+U single point, 40 runs (spin-polarised): from 17 s (120 atoms, 2 k-points) to 2.4 min (200 atoms, 6 k-points) on 16 vCPUs (AMD EPYC), summing to 29 min.", "PBEsol+U single point, 2 runs (40 atoms, spin-polarised): 11 s (24 k-points) and 35 s (96 k-points) on 16 vCPUs (AMD EPYC).", "PBEsol+U relaxation (40 atoms, 24 k-points, spin-polarised, 6 steps): 22 s on 16 vCPUs (AMD EPYC).", "PBEsol+U single point with band energies, 3 runs (40 atoms, 96 k-points, spin-polarised): from 37 s (bands at 15 k-points) to 94 s (bands at 80 k-points) on 16 vCPUs (AMD EPYC), summing to 3.1 min.", "PBEsol+U DFPT permittivity and Born charges with their ground state (40 atoms, 24 k-points, further k-points of its own for the field's response, spin-polarised): 56 s on 16 vCPUs (AMD EPYC).", "phono3py and FourPhonon, phonon Boltzmann transport with three-phonon scattering and randomly sampled four-phonon processes, after a fit of force constants to given forces (20 atoms, 375 three-phonon q-points): 3.8 min on 16 vCPUs (Intel Xeon).", "Together these used 10 vCPU-hours."]}}